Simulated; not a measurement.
{"formula": "PbMo6S8", "space_group": "R-3", "property": "a calculation that gave no result", "of": {"calculation": "the spins' linear response", "settings": {"transition": "Curie", "functional": "r2SCAN"}}, "method": {"name": "the spins' linear response, for the crystal as relaxed in r²SCAN", "program": "dft"}, "caution": "The crystal's structure or ground state is in some doubt; see the notes after the results.", "structure": {"cell": {"a": 9.299, "c": 11.537}, "sites": [["Pb", "3a", 0, 0, 0], ["Mo", "18f", 0.013, 0.1708, 0.4043], ["S", "6c", 0, 0, 0.2451], ["S", "18f", 0.0106, 0.3763, 0.2512]], "relaxed_in": "r²SCAN", "starting_structure": "a measured one from the Crystallography Open Database"}, "ground_state": {"method": "r²SCAN", "program": "dft", "energy_above_hull_meV_per_atom": 0, "magnetic_order": "ferromagnetic", "kind_of_order_is_decided_in_this_method": false}, "notes_on_the_results": {"notes": ["The calculation in r²SCAN gave no ordering temperature. On the response's finer mesh some of its spins lose over half of their moment, which makes it another magnetic state, so there are no values.", "The remaining notes are on the crystal's structure and ground state.", "The magnetic order is undecided, since the lowest states are too close to rank with confidence. DFT often gives a metal weak moments that the real one lacks, so this one's may not be real.", "The ground state's Fermi level lies about 0.4 eV below a gap of about 1.0 eV, with 2 holes between them for every 15 atoms.", "The moments vanish in a run with spin–orbit coupling, so the magnetic order that is given may exist only without it."]}, "run_times": {"this_calculation": ["r²SCAN single point (15 atoms, 54 k-points, spin-polarised, light settings): 11 s on 4 vCPUs (AMD EPYC).", "r²SCAN single point with exchange couplings (15 atoms, 432 k-points, spin-polarised): 76 min on 16 vCPUs (AMD EPYC).", "Together these used 20 vCPU-hours."]}}